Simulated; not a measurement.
{"formula": "Sr4Nb2O9", "space_group": "C2/c", "property": "band gap", "method": {"name": "HSE06, without phonons or spin–orbit coupling, but for the values that name the coupling", "program": "dft"}, "notes": ["HSE06's band edges were sought on its k-mesh, at points where the ground state's bands lie at or near their edges, and where its own levels pointed to a narrower gap. So a place that symmetry doesn't fix is usually taken from those bands, and is only rough.", "Coordinates of k are in the reciprocal axes of the conventional cell."], "caution": "The crystal's structure or ground state is in some doubt; see the notes after the results.", "structure": {"cell": {"a": 10.107, "b": 17.752, "c": 10.189, "beta": 109.99}, "sites": [["Sr", "4e", 0, 0.2432, 0.25], ["Sr", "4e", 0, 0.6121, 0.25], ["Sr", "8f", 0.1204, 0.2252, 0.6251], ["Sr", "8f", 0.1161, 0.4268, 0.1298], ["Sr", "8f", 0.1297, 0.0769, 0.1234], ["Nb", "4c", 0.25, 0.25, 0], ["Nb", "4e", 0, 0.9227, 0.25], ["Nb", "8f", 0.2476, 0.4216, 0.4981], ["O", "8f", 0.0821, 0.3128, 0.9738], ["O", "8f", 0.0972, 0.0048, 0.8924], ["O", "8f", 0.0979, 0.1476, 0.4162], ["O", "8f", 0.1133, 0.1655, 0.8788], ["O", "8f", 0.1357, 0.3482, 0.3751], ["O", "8f", 0.1417, 0.4913, 0.8977], ["O", "8f", 0.149, 0.075, 0.6669], ["O", "8f", 0.167, 0.4297, 0.6362], ["O", "8f", 0.2302, 0.2074, 0.1717]], "relaxed_in": "r²SCAN", "starting_structure": "a calculated one from the Alexandria database"}, "values": {"band_gap_eV": 4.53, "gap_type": "indirect", "valence_top_at": "Γ", "conduction_bottom_at": "zone-boundary point k = (0, 1, 0)", "least_direct_gap_eV": 4.56, "least_direct_gap_at": "near k = (0.33, 1, −0.31)", "band_gap_with_spin_orbit_eV": 4.53}, "ground_state": {"method": "r²SCAN", "program": "dft", "energy_above_hull_meV_per_atom": 8, "band_gap_eV": 3.51, "magnetic_order": "none"}, "notes_on_the_results": {"notes": ["Spin–orbit coupling doesn't change the gap in r²SCAN on this structure, and so is taken not to change HSE06's.", "The remaining notes are on the crystal's structure and ground state.", "The crystal lies 8 meV per atom above another structure of this formula, one from the Materials Project in space group P6_3/m."], "on_the_method": {"known_error": "In our tests on 35 oxides of early transition metals to which it gave over 4 eV, HSE06's gap was always wider than the measured one, mostly an edge of absorption, by 1.0 eV on average."}}, "run_times": {"this_property": ["HSE06 single point with band energies (60 atoms, 8 k-points, bands at 6 k-points): 72 s on 32 vCPUs (Intel Xeon).", "r²SCAN+SOC single point with band energies (60 atoms, 18 k-points, with a search for the band edges over many further k-points): 99 s on 16 vCPUs (Intel Xeon).", "Together these used 65 vCPU-minutes.", "Of these, the runs added for a study of the band edges with spin–orbit coupling (methods run: r²SCAN+SOC) used 26 vCPU-minutes.", "A calculation may also rest on runs that weren't added for it."]}}